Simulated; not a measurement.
{"formula": "Sr3In2P4", "space_group": "Pnnm", "property": "point defect", "of": {"defect": "V on In's site"}, "method": {"name": "r²SCAN+rVV10 supercell at one k-point, searched from several starting structures in PBEsol, corrected for its size, and set against HSE06's band edges", "program": "VASP 6.6.1, with our DFT code for the band edges and the permittivity, and pydefect 0.10.1 for the correction", "known_error": "Twenty-nine levels of Ti to Cu, nearly all in tetrahedral semiconductors, were 0.2 eV from measured ones on average, but both in gaps of over 3.5 eV were 0.8 too high; formation energies were 0.5 eV off for Schottky and Frenkel pairs, nearly all in halides, and a like calculation of neutral oxygen vacancies was 0.8 eV off."}, "notes": ["Charges from +2 to −2 were calculated, in a supercell of 72 atoms whose images lie 11.0 Å apart. There, at one mean-value k-point, away from Γ, VASP relaxed 26 defect structures with PBEsol, and then, with r²SCAN+rVV10, the best at each charge that the defect held. A relaxation stops, often at its first step in the second functional, once it is predicted to gain under 4 meV more in the first or 8 meV in the second, and that gain is counted. One that runs out of steps may have up to 50 meV left. The size correction (after Kumagai and Oba) uses a static permittivity of 14.8 to 17.5 by axis."], "caution": "Some of these results are doubtful; see the notes after them.", "values": {"host_band_gap_eV": 1.33, "stable_charges": [2, 1, 0, -1], "transition_levels": [{"charges": "+2/+1", "above_valence_band_eV": 0.17, "below_conduction_band_eV": 1.16}, {"charges": "+1/0", "above_valence_band_eV": 0.6, "below_conduction_band_eV": 0.73}, {"charges": "0/-1", "above_valence_band_eV": 1.32, "below_conduction_band_eV": 0.01}], "formation_energy_with_fermi_level_at_valence_band_top_eV": {"+2": 0.3, "+1": 0.47, "0": 1.06, "-1": 2.38, "-2": 4.35}, "formation_energy_with_fermi_level_in_mid_gap_eV": 1.06, "growth_for_these_energies": {"favours_the_defect": "most", "chemical_potentials_from_elements_at_0_K_eV": {"V": -1.07, "In": -0.26}, "in_equilibrium_with": ["solid VP from the Materials Project", "solid Sr₃InP₃ from the Materials Project"]}, "unpaired_electrons": {"+2": 0, "+1": 1, "0": 2, "-1": 3}, "capture_of_a_carrier": {"charge_before": 1, "captures": "electron", "zero_phonon_line_eV": 0.73, "relaxation_energy_eV": 0.36, "mean_phonon_energy_meV": 33, "huang_rhys_factor": 10.7, "classical_barrier_to_nonradiative_capture_eV": 0.1, "emission_peak_if_radiative_eV": 0.38, "emission_width_at_300_K_eV": 0.34}}, "structure": {"cell": {"a": 6.849, "b": 16.289, "c": 4.297}, "sites": [["Sr", "2a", 0, 0, 0], ["Sr", "4g", 0.2883, 0.1985, 0], ["In", "4g", 0.1341, 0.4146, 0], ["P", "4g", 0.2388, 0.5676, 0], ["P", "4g", 0.2453, 0.8339, 0]], "relaxed_in": "r²SCAN+rVV10", "starting_structure": "a calculated one from the Materials Project"}, "ground_state": {"method": "r²SCAN+rVV10", "program": "our DFT code", "energy_above_hull_meV_per_atom": 0, "magnetic_order": "none"}, "notes_on_the_results": {"notes": ["Aligned by the mean electrostatic potential, HSE06's valence-band top lies 0.27 eV below r²SCAN+rVV10's, and its conduction-band bottom 0.09 eV above r²SCAN+rVV10's, whose gap is 0.97 eV with the supercell's settings. Unless it is said below, a deep level stays put while those edges move, so its depth changes by that edge's shift.", "At a charge of +2, it has 4 P at 2.26 to 2.33 Å, where In had 4 P at 2.57 to 2.65 Å. At a charge of +1, with one unpaired electron and 81% of the atoms' spin on one V, it has 4 P at 2.30 to 2.40 Å, where In had 4 P at 2.57 to 2.65 Å. At a charge of 0, with two unpaired electrons and 90% of the atoms' spin on one V, it has 4 P at 2.38 to 2.50 Å, where In had 4 P at 2.57 to 2.65 Å. At a charge of −1, with three unpaired electrons and 88% of the atoms' spin on one V, it has 4 P at 2.49 to 2.58 Å, where In had 4 P at 2.57 to 2.65 Å.", "At a charge of +1 the defect can capture an electron from the conduction-band bottom, which frees 0.73 eV. The atoms then move, by 2.0 amu^½ Å in mass-weighted distance, and give 0.36 eV to phonons, so the emission peaks at 0.38 eV. Of that relaxation, 0.09 eV is the correction for the cell's size, mostly for the ions' polarisation beyond it. The motion and its forces are only those within the cell. By the forces that set off that motion, the phonons' mean energy is 33 meV, and so the Huang–Rhys factor is 11. That makes the band 0.26 eV wide at half its height in the cold, and 0.34 eV at 300 K. The two states' parabolas cross 0.10 eV up, which is the classical barrier to capture without light. Any error in HSE06's gap passes into these energies. Stiff modes rule the phonons' mean energy, so the Huang–Rhys factor is a lower bound. This isn't the light of a transition within V's own d or f shells, which wasn't calculated. In our tests in GaN, this method's emission peaks were 0.15 to 0.9 eV too low.", "Where V has a partly filled d or f shell, its levels are less sure, since r²SCAN misplaces such a shell. That near the valence-band top, and at so high a charge, (+2/+1) may not lie in the gap at all, given the error of the correction for the cell's size.", "At a charge of −2, where it isn't stable, the last carriers may be the band's own, which only so small a cell holds near the defect. The level (+2/+1) lies inside r²SCAN's own valence band, and would leave the gap if it moved with that edge to HSE06's. The level (0/−1) lies inside r²SCAN's own conduction band, and would leave the gap if it moved with that edge to HSE06's. The level (0/−1) lies so near the conduction-band bottom that the charge −1 may not be stable. Only the nearest neighbours are listed, so longer bonds may be left out.", "The remaining notes are on the crystal's structure and ground state.", "Learned potentials relaxed some other structures of this formula and put them higher, and DFT didn't calculate them, so one may still be lower.", "At its size, the gap in r²SCAN+rVV10 is typically 20 to 40% too narrow, by our tests, and can be under half the real one."]}, "run_times": {"this_property": ["Our DFT code, r²SCAN single point, 2 runs (18 atoms): 14 s (24 k-points) and 25 s (84 k-points) on 4 vCPUs (AMD EPYC).", "Our DFT code, r²SCAN single point with band energies (18 atoms, 24 k-points, bands at 44 k-points): 10 s on 16 vCPUs (AMD EPYC).", "Our DFT code, r²SCAN single point with band energies (18 atoms, 24 k-points, bands at 4 k-points): 10 s on 4 vCPUs (AMD EPYC).", "Our DFT code, HSE06 single point (18 atoms, 30 k-points): 86 s on 32 vCPUs (AMD EPYC).", "Our DFT code, r²SCAN single point with band energies (18 atoms, 64 k-points, bands at 4 k-points): 21 s on 4 vCPUs (AMD EPYC).", "Our DFT code, r²SCAN DFPT Γ-point phonons, permittivity and Born charges with their ground state (18 atoms, 48 k-points, 234-point k-mesh for the density and further k-points of its own for the field's response): 3.0 min on 16 vCPUs (AMD EPYC).", "pydefect, finite-size charge corrections, 24 runs: 2 to 3 s each on 4 vCPUs, summing to 61 s.", "Its runs, timed or not, include those on the perfect crystal, and any on an element, but not those behind its hull of competing phases."]}}